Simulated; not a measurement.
{"material": "amorphous Hf₈₈Al₁₂ oxynitride with 50% N", "nominal_atomic_percent": {"Al": 4.7, "Hf": 34.48, "N": 30.41, "O": 30.41}, "how_its_cells_were_made": "The learned potential PET-MAD-S 1.6 cooled 6 melts of about 102 atoms (starting temperature 4300 to 4500 K) at 96 to 99 K/ps, with its pressure corrected to DFT's, to 45% of their starting temperature, and then to 300 K in a few ps. VASP, in r²SCAN+rVV10 without spin, then relaxed each glass's atoms and volume at 0 K. Springs kept the hot anions from pairing. So fast a quench leaves more disorder than a real glass has, and the composition may really crystallise or unmix.", "cell": "Number 3 of 6. One cell's values scatter about the glass's.", "atoms_in_the_cell": {"Al": 5, "Hf": 35, "N": 31, "O": 31}, "structure": {"method": "A learned potential's quench, last relaxed in r²SCAN+rVV10 by our DFT code.", "cubic_cell_side_angstrom": 10.822, "positions_angstrom": {"Al": [[7.95, 7.14, 2.82], [10.63, 1.7, 4.27], [10.48, 4.39, 4.41], [6.88, 6.03, 8.37], [4.35, 2.08, 5.52]], "Hf": [[4.49, 5.37, 6.42], [9.54, 6.96, 5.95], [4.43, 2.94, 8.77], [2.69, 0.05, 4.08], [2.99, 8.85, 1.61], [9.2, 2.79, 1.35], [9.96, 0.97, 9.47], [3.26, 3.91, 3.02], [9.04, 5.75, 10.64], [5.57, 9.71, 3.44], [0.21, 10.74, 1.4], [9.61, 4.03, 7.33], [6.59, 1.55, 3.52], [2.12, 7.11, 4.95], [5.94, 8.0, 0.3], [1.74, 2.27, 6.84], [1.39, 3.29, 0.33], [5.61, 10.74, 8.77], [4.5, 1.48, 1.1], [0.74, 8.21, 10.12], [2.46, 10.74, 9.26], [4.96, 6.66, 3.38], [9.29, 9.65, 4.21], [1.65, 5.32, 8.01], [7.15, 4.37, 4.7], [6.6, 8.14, 6.14], [0.39, 10.07, 6.95], [2.92, 5.99, 0.33], [3.44, 7.86, 8.43], [6.11, 4.24, 1.58], [0.12, 7.1, 2.53], [7.43, 2.99, 9.38], [7.89, 10.56, 0.87], [8.52, 8.73, 9.0], [7.85, 0.99, 6.75]], "N": [[0.48, 6.04, 4.3], [6.18, 0.45, 1.84], [10.66, 8.66, 5.59], [9.28, 6.37, 1.8], [2.81, 6.64, 6.83], [8.24, 1.58, 10.67], [6.76, 5.72, 3.04], [6.8, 9.57, 10.06], [8.24, 7.86, 4.55], [9.74, 9.99, 10.64], [4.39, 5.37, 1.68], [4.14, 1.02, 9.9], [6.26, 1.76, 8.11], [1.93, 6.61, 9.44], [3.49, 5.61, 4.41], [8.98, 4.81, 5.43], [5.07, 2.88, 2.72], [2.41, 8.8, 3.68], [1.77, 9.99, 0.23], [1.53, 9.05, 8.33], [8.31, 4.77, 8.67], [1.57, 7.36, 1.14], [9.81, 7.37, 9.71], [4.77, 0.59, 4.52], [0.09, 1.7, 0.42], [4.03, 7.79, 10.46], [1.0, 0.98, 8.35], [8.94, 2.16, 8.0], [4.89, 8.26, 2.08], [8.1, 7.37, 7.45], [5.14, 8.24, 4.77]], "O": [[9.1, 0.64, 2.38], [6.33, 5.92, 5.73], [1.66, 0.39, 5.83], [4.01, 9.77, 8.12], [10.74, 5.83, 7.21], [2.72, 2.4, 1.56], [2.82, 4.06, 9.92], [5.56, 4.63, 8.3], [2.82, 2.56, 4.66], [7.33, 10.45, 4.34], [7.83, 4.12, 0.43], [0.88, 0.68, 3.28], [7.65, 3.18, 2.81], [5.38, 7.15, 7.71], [3.1, 3.99, 7.29], [10.32, 3.1, 3.17], [1.77, 4.72, 1.71], [7.44, 8.65, 1.88], [7.04, 6.62, 10.15], [6.78, 9.99, 7.15], [7.49, 2.29, 5.29], [5.51, 3.1, 10.65], [3.71, 1.68, 7.17], [9.37, 10.29, 7.92], [9.71, 0.56, 5.35], [0.63, 3.53, 8.16], [10.34, 9.04, 2.61], [10.37, 4.23, 0.22], [5.28, 3.6, 5.55], [0.24, 2.98, 5.54], [3.59, 10.75, 2.21]]}}, "density": {"method": "The volume that VASP's r²SCAN+rVV10 gave after the learned potential's quench.", "known_error": "It was 4% from the measured density (root mean square) in 45 oxide glasses and dense films.", "g_per_cm3": 9.58}, "thermal_conductivity": {"method": "Calculated by the harmonic theory of Allen and Feldman, in r²SCAN+rVV10 without spin, by our plane-wave PAW DFT code. That relaxed the cell's atoms again at its volume, to 0.003 eV/Å, and found its force constants by perturbation theory, at 500 eV and Γ. They were interpolated to 4×4×4 wavevectors, with the long-ranged forces of the Born charges. A mode's diffusivity sums its couplings to the others by the heat flux, and we gave that sum's delta function a Gaussian's standard deviation of 1.2 meV, which is four spacings of the lower half of the modes. The modes have Bose–Einstein statistics, and the structure is frozen at every temperature. Anharmonicity, the long free paths of sound waves, any electrons' heat and a film's interfaces are left out.", "known_error": "It usually reads low, and it failed its check on films. For about 55 bulk oxide glasses at room temperature, it gave a median 0.8 of the measured value, and 0.65 to 1.1 for eight in ten. About a quarter of those were measured as diffusivities, which we multiplied by our own heat capacities. For 19 oxide and nitride films the median was 0.8 too, but that range was 0.5 to 1.6, and it predicted the changes between one laboratory's films no better than assuming none. In–Zn and In–Ga–Zn oxides read 0.45 to 0.75, and no oxide of Hf or Zr could be checked. Other temperatures are nearly unchecked, and the cold values can be much lower still, as Si₃N₄'s was at 100 K.", "at_300_k_w_per_m_k": 0.815, "along_x_y_and_z_at_300_k_w_per_m_k": [0.832, 0.835, 0.779], "by_temperature_w_per_m_k": {"100 K": 0.405, "150 K": 0.548, "200 K": 0.663, "250 K": 0.75, "300 K": 0.815, "400 K": 0.899, "500 K": 0.946, "600 K": 0.975}}, "dielectric_response": {"method": "Perturbation theory in r²SCAN+rVV10 by our DFT code, on a shifted 2×2×2 mesh, with the ions' part from the harmonic modes at Γ. One soft mode can dominate that part in a cell.", "known_error": "These weren't themselves checked against measurements. In 356 oxide cells both constants were a median 2% above those of a method in VASP, whose static constant erred by about 25% against measured oxides. That one was 1.6 to 1.8 times too high for five of nine films with much La or Zr, and only 0.4 to 0.6 of the four highest measured constants, those of Nb₂O₅, SrTa₂O₆, LaLuO₃ and a bismuth borate.", "electronic_dielectric_constant": 5.81, "static_dielectric_constant": 28.3, "mean_born_charges_e": {"Al": 3.16, "Hf": 4.82, "N": -3.28, "O": -2.67}}, "run_times": ["r²SCAN+rVV10 relaxation, perturbation theory with a field and Allen–Feldman sums in our DFT code (102 atoms): 856 s on 16 vCPUs (AMD EPYC)."]}